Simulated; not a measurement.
{"formula": "SrTaAsO6", "space_group": "P312", "property": "effective masses", "method": {"name": "r²SCAN without spin–orbit coupling or phonons, as the bare bands' conductivity masses, averaged over each edge's carriers at 300 K", "program": "The DFT code and BoltzTraP2 26.3.1", "known_error": "We have no test on bands as narrow as its holes', whose masses depend strongly on the functional, and whose real carriers often hop as small polarons, while in our tests the electrons' masses of 12 semiconductors were 8% off HSE06's."}, "notes": ["A carrier's mass is the harmonic mean over directions.", "The distance to the next band is the least at one k-point, among the states within 0.1 eV of the edge.", "The remaining notes are on the crystal's structure and ground state.", "In a wide-gap oxide of Ti, V, Nb, Ta, Mo or W, the gap in r²SCAN is typically 0 to 15% below the measured edge of absorption, by our tests."], "structure": {"cell": {"a": 5.128, "c": 5.345}, "sites": [["Sr", "1a", 0, 0, 0], ["Ta", "1d", "1/3", "2/3", 0.5], ["As", "1f", "2/3", "1/3", 0.5], ["O", "6l", 0.3939, 0.0208, 0.3023]], "relaxed_in": "r²SCAN", "starting_structure": "a calculated one from the Alexandria database"}, "values": {"electron_mass_mₑ": 0.67, "electron_masses_by_direction_mₑ": {"in the ab plane": 0.51, "along c": 1.8}, "electron_density_of_states_mass_mₑ": 0.74, "effective_density_of_conduction_states_at_300_K_per_cm3": 1.6e+19, "conduction_bottom_at": "Γ", "distance_to_the_next_conduction_band_eV": 2.2, "hole_mass_mₑ": 8.2, "hole_masses_by_direction_mₑ": {"in the ab plane": 12, "along c": 5.2}, "hole_density_of_states_mass_mₑ": 15, "effective_density_of_valence_states_at_300_K_per_cm3": 1.4e+21, "valence_top_at": "M", "distance_to_the_next_valence_band_eV": 0.0}, "ground_state": {"method": "r²SCAN", "program": "dft", "energy_above_hull_meV_per_atom": 71, "magnetic_order": "none"}, "run_times": {"this_property": ["r²SCAN single point with band energies, 2 runs (9 atoms, 81 k-points, bands at 65 k-points): 16 s each on 4 vCPUs (AMD EPYC).", "r²SCAN single point with band energies, 3 runs (9 atoms, 81 k-points): from 10 s to 16 s (both of those: bands at 320 k-points) on 16 vCPUs (AMD EPYC), summing to 38 s.", "BoltzTraP2, band interpolation and Boltzmann transport (9 atoms, 5 bands, 314 irreducible k-points): 9 s on 4 vCPUs (AMD EPYC).", "Together these used 13 vCPU-minutes."]}}